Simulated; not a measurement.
{"formula": "FeZr2S4", "space_group": "Cm", "property": "orbital make-up of the electronic states", "method": {"name": "r²SCAN, with Löwdin's projections of the states", "program": "our DFT code", "known_error": "In our tests on 61 crystals, our DFT code and VASP agreed within 0.05 eV on a centre and 1 point on a share nine times in ten, but another choice of orbitals often changes a share by 10 to 60% of itself, and typically moves a centre by 0.1 eV, or by 0.3 for an early metal's d and 0.7 for a metal's p."}, "notes": ["Our DFT code projects the states on free atoms' orbitals, made orthogonal by Löwdin's method, and our own script averages over energy, so counts and shares are approximate.", "A shell's centre is the mean energy of the middle 80% of its filled states, over all its element's atoms, and its marks are the means around their 10% and 90% points. Its count includes its share of the bonds, so a formally empty shell has one too.", "Energies are from the valence-band top, and states are counted down to −12 eV, or −17 for Zr 4d and S 3p. A shell may have gaps between its marks, so its centre is a mean and needn't be a level. Weight in a distant band can pull a mark far out, and the centre too.", "The shares of the highest filled and the lowest empty state are means over any states that are degenerate with them. Those within 0.3 eV can differ, since a flatter band nearby can outweigh that state.", "The rest of the states lies in shells that aren't named, such as most elements' outer s, or in no orbital, as between the atoms. Most metals' empty p shells aren't projected on, so their neighbours' counts and shares take in part of that weight.", "The remaining notes are on the crystal's structure and ground state.", "r²SCAN's large moments can open a gap in a chalcogenide or pnictide of Fe, Co or Ni that is really a metal, as FeSe is, though a real gap may also be over twice as wide.", "r²SCAN can choose the wrong magnetic order, or give one to a crystal that really has none.", "r²SCAN puts the magnetic metals Cr, Fe and Co too low in energy beside many of their compounds, so this crystal's energy above the hull may be too high."], "caution": "The crystal's structure or ground state is in some doubt; see the notes after the results.", "values": {"filled_shells": {"Fe 3d": {"electrons_per_atom": 6.7, "centre_eV": -2.68, "lower_mark_eV": -5.4, "upper_mark_eV": -0.6}, "Zr 4d": {"electrons_per_atom": 2.8, "centre_eV": null, "lower_mark_eV": null, "upper_mark_eV": -0.7}, "S 3p": {"electrons_per_atom": 4.6, "centre_eV": -4.17, "lower_mark_eV": -6.1, "upper_mark_eV": -2.2}}, "shares_within_0.3_eV_of_the_valence_band_top_percent": {"Fe 3d": 40, "Zr 4d": 32, "S 3p": 22, "the rest": 6}, "shares_within_0.3_eV_of_the_conduction_band_bottom_percent": {"Zr 4d": 56, "Fe 3d": 24, "S 3p": 13, "the rest": 7}, "shares_of_the_highest_filled_state_percent": {"Fe 3d": 35, "Zr 4d": 33, "S 3p": 26, "the rest": 6}, "shares_of_the_lowest_empty_state_percent": {"Zr 4d": 53, "Fe 3d": 25, "S 3p": 16, "the rest": 6}}, "structure": {"cell": {"a": 13.494, "b": 3.693, "c": 6.325, "beta": 117.74}, "sites": [["Fe", "2a", 0, 0, 0], ["Zr", "2a", 0.1819, 0, 0.859], ["Zr", "2a", 0.6765, 0, 0.3302], ["S", "2a", 0.0573, 0, 0.3978], ["S", "2a", 0.3055, 0, 0.3041], ["S", "2a", 0.5501, 0, 0.8729], ["S", "2a", 0.8042, 0, 0.804]], "relaxed_in": "r²SCAN", "starting_structure": "a calculated one from the Materials Project"}, "ground_state": {"method": "r²SCAN", "program": "our DFT code", "energy_above_hull_meV_per_atom": 25, "magnetic_order": "antiferromagnetic"}, "notes_on_the_results": {"notes": ["Part of Zr 4d lies far down, among the s bands, which pull its lower mark down to −10.3 eV, and can pull its centre too, which comes out at −3.93 eV, so neither is given as a value.", "The remaining notes are on the crystal's structure and ground state.", "Learned potentials relaxed some other structures of this formula and put them higher, and DFT didn't calculate them, so one may still be lower.", "A non-collinear magnetic order, of which none was calculated, is likely to be lower."]}, "run_times": {"this_property": ["Our DFT code, r²SCAN single point with density of states (14 atoms, 120 k-points, 800-point k-mesh for the density of states, spin-polarised): 1.9 min on 16 vCPUs (AMD EPYC)."]}}